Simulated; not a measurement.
{"formula": "OsTe2", "space_group": "Pnnm", "property": "point defect", "of": {"defect": "Os vacancy"}, "method": {"name": "r²SCAN supercell at one k-point, searched from several starting structures in PBEsol, corrected for its size, and set against HSE06's band edges", "program": "VASP 6.6.1, with our DFT code for the band edges and the permittivity, and pydefect 0.10.1 for the correction"}, "notes": ["Charges from +4 to −2 were calculated, in a supercell of 48 atoms whose images lie 10.6 Å apart. There, at one mean-value k-point, away from Γ, VASP relaxed 22 defect structures with PBEsol, and then, with r²SCAN, the best at each charge that the defect held. A relaxation stops, often at its first step in the second functional, once it is predicted to gain under 4 meV more in the first or 8 meV in the second, and that gain is counted. One that runs out of steps may have up to 50 meV left. The size correction (after Kumagai and Oba) uses a static permittivity of 18 to 27 by axis.", "Two or more of the vacancy's holes can bond the anions around it in many ways, and the search began from few of those. In our tests on cations' vacancies a wider one lowered some states by over 1 eV, and changed the stable charges of 25 of 38, mostly by adding a positive one low in the gap. So at the charges that hold that many holes the energy may be too high, and a stable charge or a level may be missing or wrong."], "caution": "Some of these results are doubtful; see the notes after them.", "values": {"host_band_gap_eV": 1.12, "stable_charges": [0, -1, -2], "further_charges_may_be_stable": true, "transition_levels": [{"charges": "0/-1", "above_valence_band_eV": 0.49, "below_conduction_band_eV": 0.64}, {"charges": "-1/-2", "above_valence_band_eV": 0.69, "below_conduction_band_eV": 0.43}], "formation_energy_with_fermi_level_at_valence_band_top_eV": {"+3": 1.54, "+1": 1.16, "0": 1.14, "-1": 1.63, "-2": 2.32}, "formation_energy_with_fermi_level_in_mid_gap_eV": 1.07, "growth_for_these_energies": {"favours_the_defect": "most", "chemical_potentials_from_elements_at_0_K_eV": {"Os": -0.44}, "in_equilibrium_with": ["elemental Te"]}, "opposite_growth": {"chemical_potentials_from_elements_at_0_K_eV": {"Os": 0.0}, "in_equilibrium_with": ["elemental Os"], "adds_to_formation_energy_eV": 0.44}, "unpaired_electrons": {"0": 0, "-1": 1, "-2": 0}, "capture_of_a_carrier": {"charge_before": 0, "captures": "electron", "zero_phonon_line_eV": 0.63, "relaxation_energy_eV": 0.07, "mean_phonon_energy_meV": null, "huang_rhys_factor": null, "classical_barrier_to_nonradiative_capture_eV": null, "emission_peak_if_radiative_eV": 0.57, "emission_width_at_300_K_eV": 0.14}}, "structure": {"cell": {"a": 5.32, "b": 6.436, "c": 4.072}, "sites": [["Os", "2a", 0, 0, 0], ["Te", "4g", 0.2224, 0.367, 0]], "relaxed_in": "r²SCAN", "starting_structure": "a calculated one from the Materials Cloud three-dimensional crystals database, as copied in the data set Massive Atomic Diversity"}, "ground_state": {"method": "r²SCAN", "program": "our DFT code", "energy_above_hull_meV_per_atom": 0, "magnetic_order": "none"}, "notes_on_the_results": {"notes": ["Aligned by the mean electrostatic potential, HSE06's valence-band top lies 0.30 eV below r²SCAN's, and its conduction-band bottom 0.07 eV above r²SCAN's, whose gap is 0.75 eV with the supercell's settings. These values leave out spin–orbit coupling, which narrows the ground state's gap by 0.03 eV. Unless it is said below, a deep level stays put while those edges move, so its depth changes by that edge's shift.", "No positive state was found to be stable in the gap (though the crossing (+1/0) lies only 0.02 eV inside the valence band).", "At a charge of 0, its 6 nearest Te (at first 2.65 Å away) move by under 0.05 Å on average. At a charge of −1, with one unpaired electron, its 6 nearest Te (at first 2.65 Å away) move by under 0.05 Å on average. At a charge of −2, its 6 nearest Te (at first 2.65 Å away) move by under 0.05 Å on average.", "At a charge of 0 the defect can capture an electron from the conduction-band bottom, which frees 0.63 eV. The atoms then move, by 0.9 amu^½ Å in mass-weighted distance, and give 0.07 eV to phonons, so the emission peaks at 0.57 eV. Of that relaxation, 0.03 eV is the correction for the cell's size, mostly for the ions' polarisation beyond it. The motion and its forces are only those within the cell. They relax too little within the cell for the phonons' energy to be told from noise, but by a classical estimate the band is 0.14 eV wide at half its height at 300 K. As it came, that energy is 21 meV, for a Huang–Rhys factor of 3.2, which is only for information. The two states' parabolas cross 1.2 eV up, which is the classical barrier to capture without light. Any error in HSE06's gap passes into these energies. With so little relaxation the barrier can't be told from noise either. In our tests in GaN, this method's emission peaks were 0.15 to 0.9 eV too low.", "These numbers aren't settled, and are only for information. With the Fermi level at the valence-band top, the formation energy came out at 1.30 eV at a charge of +2.", "With the Fermi level at the valence-band top, the formation energy is 2.41 eV at a charge of +4. By these runs that charge is never stable, and in a larger cell the defect may not keep it.", "At a charge of +3 and +1, where it isn't stable, the last carriers may be the band's own, which only so small a cell holds near the defect. The charge −1 is stable by only 0.10 eV, which is within this method's error, so it may not be stable at all.", "The remaining notes are on the crystal's structure and ground state.", "Without spin–orbit coupling, a narrow gap in r²SCAN of a compound of Sb, Te, Hg or Tl can be too wide as well as too narrow."], "on_the_method": {"known_error": "This sort of defect wasn't checked systematically, but donors' levels deeper than 0.1 eV were 0.4 eV from measured ones on average, and anion vacancies' 0.6 eV; formation energies were 0.5 eV off for Schottky and Frenkel pairs, nearly all in halides, and a like calculation of neutral oxygen vacancies was 0.8 eV off."}}, "run_times": {"this_property": ["Our DFT code, r²SCAN single point (6 atoms, 72 k-points): 5 s on 4 vCPUs (AMD EPYC).", "Our DFT code, HSE06 single point with band energies (6 atoms, 128 k-points, bands at 6 k-points): 76 s on 16 vCPUs (Intel Xeon).", "Our DFT code, HSE06 single point (6 atoms, 128 k-points): 75 s on 16 vCPUs (Intel Xeon).", "Our DFT code, r²SCAN single point with band energies (6 atoms, 180 k-points, bands at 4 k-points): 7 s on 4 vCPUs (AMD EPYC).", "Our DFT code, r²SCAN DFPT Γ-point phonons, permittivity and Born charges with their ground state (6 atoms, 160 k-points, further k-points of its own for the field's response): 35 s on 16 vCPUs (AMD EPYC).", "pydefect, finite-size charge corrections, 27 runs: 2 to 4 s each on 4 vCPUs, summing to 70 s.", "Its runs, timed or not, include those on the perfect crystal, and any on an element, but not those behind its hull of competing phases."]}}